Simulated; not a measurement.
{"formula": "Ag2ZnSnTe4", "space_group": "I-4", "property": "spin–orbit splittings at the band edges", "method": {"name": "r²SCAN with spin–orbit coupling", "program": "dft", "known_error": "In our tests on 11 semiconductors with no atom heavier than tellurium, r²SCAN's split-off energies were typically 5% under the measured ones (in Carrier and Wei, arXiv:cond-mat/0403409), while its gaps are usually too narrow, and its spin splittings have had only one test against measurement (Sakano et al., arXiv:1205.3005)."}, "notes": ["The bands, and so the gap, were made self-consistent with spin–orbit coupling, with no atom moved.", "The remaining notes are on the crystal's structure and ground state.", "The ground state's two gaps alone don't show whether spin–orbit coupling has inverted the bands.", "r²SCAN+rVV10 puts Cu's and Ag's filled d levels too high, so such a compound's gap is typically 0.6 to 1.1 eV too narrow, and can close.", "With spin–orbit coupling a gap in r²SCAN+rVV10 is usually too narrow, unless the bands are inverted, so it needn't be nearer the real one than the gap without."], "caution": "Some of these results are doubtful; see the notes after them.", "structure": {"cell": {"a": 6.388, "c": 12.38}, "sites": [["Ag", "2a", 0, 0, 0], ["Ag", "2c", 0, 0.5, 0.25], ["Zn", "2b", 0, 0, 0.5], ["Sn", "2d", 0, 0.5, 0.75], ["Te", "8g", 0.241, 0.2419, 0.3806]], "relaxed_in": "r²SCAN+rVV10", "starting_structure": "a calculated one, made by putting other elements into a structure from the Materials Project or the Crystallography Open Database and relaxing it with the learned potential PET-OMat"}, "values": {"r²SCAN_gap_without_the_coupling_eV": 0.45, "r²SCAN_gap_with_the_coupling_eV": 0.27, "valence_top_at": "Γ", "conduction_bottom_at": "Γ", "valence_split_off_energy_eV": 0.66, "valence_spin_splitting_meV": 0, "valence_spin_splitting_coefficient_α_eV_Å": 0.28, "conduction_spin_splitting_meV": 0, "conduction_spin_splitting_coefficient_α_eV_Å": 0.06}, "ground_state": {"method": "r²SCAN+rVV10", "program": "dft", "energy_above_hull_meV_per_atom": 18, "magnetic_order": "none"}, "notes_on_the_results": {"notes": ["In so narrow a gap the coupling may have inverted the bands, which this calculation doesn't check.", "r²SCAN's gap with the coupling, 0.27 eV, is well under HSE06's with spin–orbit coupling, 0.65, which can make the spin splittings many times too large.", "Without the coupling, the valence edge at Γ has three levels within 107 meV. With it, the second pair of levels there lies 69 meV lower than the first, and the third 704 meV lower. That fits one threefold level which the crystal field has split, with a split-off energy of 664 meV, though the levels' orbitals weren't examined.", "Without the coupling, the conduction edge isn't a threefold level that lies clear of the other bands, so it gets no split-off energy.", "Spins at the valence edge: the band's two branches lie within 1 meV of each other. Near Γ they part by 2αk, with a linear coefficient α of 0.28 eV Å across [0 0 1] and next to nothing along it. The spins turn the opposite way to k as k goes round the point, in Dresselhaus's pattern. Their component along any one axis makes up at most 50% of their squared length, with each direction of k weighted by its splitting squared. By the same measure, Rashba's pattern makes up 0%.", "Spins at the conduction edge: the band's two branches lie within 1 meV of each other. Near Γ they part by 2αk, with a linear coefficient α of 0.06 eV Å across [0 0 1] and next to nothing along it. The spins turn the opposite way to k as k goes round the point, in Dresselhaus's pattern. Their component along any one axis makes up at most 50% of their squared length, with each direction of k weighted by its splitting squared. By the same measure, Rashba's pattern makes up 0%."]}, "run_times": {"this_property": ["r²SCAN single point, 2 runs (8 atoms): 10 s (36 k-points) and 22 s (144 k-points) on 4 vCPUs.", "r²SCAN single point with band energies, 2 runs (8 atoms, 5×5×5 k-mesh): 15 s (bands at 3 k-points) and 41 s (bands at 80 k-points) on 4 vCPUs.", "r²SCAN+SOC single point with band energies (8 atoms, 75 k-points, with a search for the band edges over many further k-points): 31 s on 16 vCPUs (AMD EPYC).", "Together these used 14 vCPU-minutes."]}}